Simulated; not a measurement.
{"formula": "LiSiB6", "space_group": "Cmce", "property": "surface energy and band edges", "of": {"face": "(0 1 0)", "termination": "Li, with Si at 0.09 Å beneath it as cut"}, "method": {"name": "r²SCAN on a slab, with HSE06 for the band edges that are marked so", "program": "dft", "known_error": "In our tests on ten faces, ionisation energies were on average 0.4 eV off in HSE06 and 0.8 in r²SCAN, and up to 1.1 and 1.7 too low (MgO), and seven faces' affinities 0.3 and 0.4 eV off on average, and up to 0.9 and 1.2; the surface energy is untested."}, "notes": ["The band edges given are the crystal's own.", "Broken Si–B bonds may be left dangling, and a face that rebonds can have a far lower energy and other band edges.", "The surface stress is rough: in our test on one face of a metal, it went from 0.8 to 1.9 N/m with the mesh and the thickness.", "The cut breaks 15.6 Li–B (2.48 to 2.64 Å) and 7.8 Si–B (2.07 Å) bonds per nm², besides 7.8 Li–Si (2.55 Å) contacts, for the two new faces together.", "The slab is bare and stoichiometric. A learned potential (PET-OMat) chose its cut and starting positions, from which r²SCAN relaxed it, with its middle held. A reconstruction may have been missed.", "The remaining notes are on the crystal's structure and ground state.", "The gap in r²SCAN is typically 20 to 30% too narrow, by our tests."], "caution": "Some of these results are doubtful; see the notes after them.", "structure": {"cell": {"a": 6.102, "b": 10.983, "c": 8.411}, "sites": [["Li", "8f", 0, 0.1738, 0.1603], ["Si", "8f", 0, 0.1658, 0.8798], ["B", "8f", 0, 0.1007, 0.6506], ["B", "8f", 0, 0.152, 0.4439], ["B", "16g", 0.1591, 0.0393, 0.3344], ["B", "16g", 0.2344, 0.0793, 0.5315]], "relaxed_in": "r²SCAN", "starting_structure": "a calculated one from the Materials Project", "slab": {"atoms": 96, "thickness_A": 16.5, "surface_cell": {"a": 6.1, "b": 8.41, "gamma": 90.0}}}, "values": {"surface_energy_J_per_m2": 2.39, "ionisation_energy_eV": 5.86, "electron_affinity_eV": 3.99, "ionisation_energy_hse06_eV": 6.31, "electron_affinity_hse06_eV": 3.95, "work_function_eV": 4.63, "gap_at_face_eV": 0.0, "tensile_surface_stress_averaged_over_directions_N_per_m": 0.1, "outer_atoms_move_out_from_slab_middle_A": {"Li": 0.03}}, "ground_state": {"method": "r²SCAN", "program": "dft", "energy_above_hull_meV_per_atom": 0, "magnetic_order": "none"}, "notes_on_the_results": {"notes": ["The face has states of its own at the Fermi level. Moments or a larger reconstruction could open a gap and lower the energy.", "HSE06 was run on a mesh that is coarse for a slab with no gap, so its band edges are less sure."]}, "run_times": {"this_property": ["The learned potential PET-OMat, first guess at the structure, which DFT may not use (32 atoms): 11 s on 4 vCPUs (AMD EPYC).", "The learned potential PET-OMat, screening and relaxations of candidate slabs, 4 runs: from 2.9 min (at most 128 atoms, 1 face) to 19 min (at most 128 atoms, 12 faces) on 16 vCPUs, summing to 32 min.", "r²SCAN relaxation in a fixed cell, 8 runs (cell with vacuum): from 18 s (64 atoms, 6 k-points, 11 steps) to 51 s (96 atoms, 30 k-points, 7 steps) on 16 vCPUs (AMD EPYC), summing to 3.8 min.", "r²SCAN single point, 10 runs: from 10 s (64 atoms, 12 k-points, cell with vacuum) to 63 s (96 atoms, 63 k-points, cell with vacuum) on 16 vCPUs (AMD EPYC), summing to 3.9 min.", "r²SCAN single point, 2 runs: 14 s (32 atoms, 100 k-points) and 20 s (64 atoms, 9 k-points, cell with vacuum) on 4 vCPUs (AMD EPYC).", "HSE06 single point with band energies (32 atoms, 45 k-points, bands at 3 k-points): 20 s on 16 vCPUs (AMD EPYC).", "r²SCAN single point with band energies, 2 runs (32 atoms, bands at 1 k-point): 8 s (45 k-points) and 9 s (32 k-points) on 4 vCPUs (AMD EPYC).", "r²SCAN single point with band energies (96 atoms, 25 k-points, bands at 13 k-points, cell with vacuum): 31 s on 16 vCPUs (AMD EPYC).", "HSE06 single point, 3 runs (64 atoms, cell with vacuum): from 27 s (9 k-points) to 73 s (12 k-points) on 16 vCPUs (AMD EPYC), summing to 2.6 min.", "Together these used 11 vCPU-hours.", "These runs were for 3 cuts of its faces together."]}}